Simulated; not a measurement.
{"formula": "Pb2Mn3O8", "space_group": "C2/m", "property": "magnetic ordering temperature, exchange couplings and magnons", "method": {"name": "r²SCAN+U+rVV10 (U = 1.7 eV on Mn) fit to collinear orders' energies, with a classical Monte Carlo", "program": "The DFT code and UppASD 6.0.2", "known_error": "On oxides and fluorides with a U it was mostly too low, and came within a quarter of the measured ordering temperature for 7 of 9 in our first test but only 1 of 11 in a second, where it gave 0.1 to 2 times the measured one, and it was far too high for a ferromagnetic iodide."}, "notes": ["The couplings are from the energies of collinear orders, with the relaxed crystal held. 25 runs were made, in cells of up to 26 atoms. The k-meshes have 30 to 60 points.", "The Curie–Weiss temperature is much rougher than an ordering temperature, and can have the wrong sign where couplings compete.", "A coupling's neighbours are the number of such pairs that an atom of its first site has, on average.", "With the same couplings, quantum spins S would have mean-field and Curie–Weiss temperatures (S + 1)/S times as large as these classical ones.", "With a U the couplings and magnons may still be too strong. Classical spins order too low, which can hide that in the temperature.", "An element's sites are numbered as they come in the structure.", "The values leave out spin–orbit coupling.", "The remaining notes are on the crystal's structure and ground state.", "In our tests on oxides, the gap in r²SCAN with a U missed measured ones by 0.5 eV on average, and was about as often too wide as too narrow.", "r²SCAN+U+rVV10 can choose the wrong magnetic order, or give one to a crystal that really has none."], "caution": "Some of these results are doubtful; see the notes after them.", "values": {"curie_temperature_K": 8.0, "mean_field_temperature_K": 47, "curie_weiss_temperature_K": 46, "model_keeps_the_order": true, "magnon_bandwidth_meV": 17, "mean_spins_with_what_they_induce_μB": {"Mn1": 3.0, "Mn2": 3.0}, "chief_couplings": [{"pair": "Mn2–Mn2", "distance_Å": 2.86, "neighbours": 1, "J_meV": 5.8}, {"pair": "Mn2–Mn2", "distance_Å": 2.94, "neighbours": 1, "J_meV": 4.64}, {"pair": "Mn2–Mn2", "distance_Å": 5.79, "neighbours": 2, "J_meV": -0.96}, {"pair": "Mn2–Mn2", "distance_Å": 5.79, "neighbours": 2, "J_meV": -0.54}, {"pair": "Mn1–Mn2", "distance_Å": 2.89, "neighbours": 4, "J_meV": 3.02}, {"pair": "Mn1–Mn2", "distance_Å": 4.99, "neighbours": 4, "J_meV": -0.39}]}, "structure": {"cell": {"a": 12.397, "b": 5.797, "c": 4.986, "beta": 109.56}, "sites": [["Pb", "4i", 0.3003, 0, 0.8361], ["Mn", "2a", 0, 0, 0], ["Mn", "4h", 0, 0.2537, 0.5], ["O", "4i", 0.0842, 0, 0.3987], ["O", "4i", 0.4071, 0, 0.5381], ["O", "8j", 0.0861, 0.2269, 0.89]], "relaxed_in": "r²SCAN+U+rVV10 (U = 1.7 eV on Mn)", "starting_structure": "a calculated one, made by putting other elements into a structure from the Materials Project or the Crystallography Open Database and relaxing it with the learned potential PET-OMat"}, "ground_state": {"method": "r²SCAN+U+rVV10", "program": "dft", "energy_above_hull_meV_per_atom": 0, "magnetic_order": "ferromagnetic"}, "notes_on_the_results": {"notes": ["They are fitted to E = −Σ J e·e over pairs of unit vectors, so a positive J favours parallel spins. There are 16 couplings, out to 7.1 Å, which take in those of longer bonds. Of the couplings, 10 are too small to tell from none, and taken as none. The fit has no separate term for one bond within that reach, at 7.14 Å, so its coupling is either missing or taken in by others. The fit misses the energies by 0.47 meV per spin, where those energies span 11 meV per spin. With only 8 of the couplings it misses by 0.66, so the others may be standing in for something else, and the results are rough.", "All of one atom's couplings add up to: Mn1 +10.5, Mn2 +12.7 meV.", "In the model this order is stable against every small turn, so no spiral, canting or other order lies lower.", "In one direction its order has next to no stiffness, since its layers or chains are hardly coupled or since couplings cancel, and a lone layer or chain of such spins never quite orders. So the Monte Carlo's figure is only an estimate: the temperature at which the order spreads across the finite sample that was simulated, or across one of its layers. Whether and where the real crystal orders would depend on its anisotropy and on quantum fluctuations, which are left out.", "The magnons are from linear spin-wave theory without anisotropy, and some spins twist almost freely, at least in one direction, so no stiffness is given for the long waves."]}, "run_times": {"this_property": ["r²SCAN+U+rVV10 single point, 22 runs (26 atoms, spin-polarised): from 5 s to 32 s (both of those: 32 k-points) on 16 vCPUs, summing to 4.3 min.", "r²SCAN+U+rVV10 single point, 3 runs (13 atoms, 60 k-points, spin-polarised): 14 to 24 s each on 4 vCPUs (Intel Xeon), summing to 53 s.", "UppASD, classical Heisenberg Monte Carlo temperature scan with the model's ground state and spin waves (3 spins and 14 couplings per cell, supercells of some thousands of spins): 28 s on 16 vCPUs (AMD EPYC).", "Together these used 80 vCPU-minutes."]}}